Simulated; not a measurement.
{"formula": "Na3Sr2PaSe6", "space_group": "C2/m", "property": "refractive index and optical absorption", "method": {"name": "r²SCAN+rVV10 by independent particles, moved to HSE06's gap, without excitons, local fields, phonons or spin–orbit coupling", "program": "dft", "known_error": "In our tests on 54 crystals with direct gaps over 1.2 eV, it missed the refractive index measured below the gap by 3% on average, while Abbe numbers were about a quarter too high, and absorption near the edge was often only half the measured."}, "notes": ["If p, d or f levels of Pa form a band edge, spin–orbit coupling mixes them, which can brighten a weak or forbidden transition, though not one that parity forbids, and can shrink the spread between polarisations. r²SCAN+rVV10 misplaces the f levels of Pa, so the transitions from or to them are unreliable.", "The onsets share the error of HSE06's gap. In our three tests on gaps that end in an empty f level, HSE06 without spin–orbit coupling lay 0 to 1.1 eV above the measured optical gap.", "Coordinates of k are in the reciprocal axes of the conventional cell.", "The remaining notes are on the crystal's structure and ground state.", "Few compounds of Pa have been made, so a missing competing phase is likelier than usual.", "The gap in r²SCAN+rVV10 is typically 20 to 30% too narrow, by our tests.", "With spin–orbit coupling a gap in r²SCAN+rVV10 is usually too narrow, so it needn't be nearer the real one than the gap without."], "caution": "Some of these results are doubtful; see the notes after them.", "values": {"refractive_index_at_long_wavelengths": 2.24, "electronic_permittivity": 5.02, "refractive_index_at_589_nm": 2.38, "refractive_index_at_589_nm_by_polarisation": {"nearly perpendicular to the ab plane": 2.35, "along b": 2.4, "at 4° from a": 2.41}, "birefringence_at_long_wavelengths": 0.051, "birefringence_at_589_nm": 0.06, "abbe_number": 10, "onset_of_direct_absorption_at_1_per_μm_eV": 3.14, "onset_above_band_gap_eV": 0.28, "onset_of_direct_absorption_at_10_per_μm_eV": 3.22, "direct_absorption_at_589_nm_per_μm": 0, "efficiency_of_an_ideal_solar_cell_0.5_μm_thick_by_direct_absorption_percent": 4.4}, "structure": {"cell": {"a": 7.47, "b": 12.935, "c": 7.255, "beta": 110.31}, "sites": [["Na", "2a", 0, 0, 0], ["Na", "4g", 0, 0.3311, 0], ["Sr", "4h", 0, 0.1667, 0.5], ["Pa", "2d", 0, 0.5, 0.5], ["Se", "4i", 0.2749, 0, 0.7352], ["Se", "8j", 0.2333, 0.347, 0.7412]], "relaxed_in": "r²SCAN+rVV10", "starting_structure": "a calculated one from the Alexandria database"}, "ground_state": {"method": "r²SCAN+rVV10", "program": "dft", "energy_above_hull_meV_per_atom": 0, "magnetic_order": "none"}, "notes_on_the_results": {"notes": ["Every transition is moved up by 0.97 eV, which makes the least direct gap 2.86 eV, as in HSE06. That is also its band gap.", "The transition across r²SCAN+rVV10's least direct gap, at the zone-boundary point k = (0, 1, 0.5), is weak: its Kane energy 2|p|²/m is 0.02 eV, as a mean over polarisations. The first transition at that point whose mean Kane energy is 1 eV or more lies 2.31 eV higher.", "Some polarisation reaches 1 per μm at 2.91 eV, and at 3.16 eV all of them do, a spread of 0.25 eV. The first polarisation lies at 39° from a and the last at 22° from c, 87° apart. In between, the strongest absorption falls back to 0.75 per μm, at 3.11 eV.", "Up to 10 eV, the mean ε₂, smoothed by 0.1 eV, has peaks of 4.4 at 3.7 eV, 7.3 at 5.4 eV and 6.9 at 8.5 eV.", "Sunlight (AM1.5G) offers 2.7 mA/cm² above the band gap of 2.86 eV, of which a film 500 nm thick on a mirror, with no reflection at its front, absorbs 1.9. With only the radiative loss of a perfect absorber with that gap, a film's efficiency would be 4.4%.", "Spin–orbit coupling, which is left out, narrows the least direct gap by 0.11 eV, and may move the onsets by as much."]}, "run_times": {"this_property": ["HSE06 single point with band energies (12 atoms, 30 k-points, bands at 4 k-points): 2.5 min on 16 vCPUs (Intel Xeon).", "r²SCAN+rVV10 single point with independent-particle optics (12 atoms, 60 k-points, 30-point k-mesh for the optics, 159 bands, k·p interpolation between the k-points): 2.4 min on 4 vCPUs (Intel Xeon).", "r²SCAN+rVV10 single point with independent-particle optics (12 atoms, 60 k-points, 1 k-point for the optics, 45 empty bands): 65 s on 4 vCPUs (Intel Xeon).", "Together these used 53 vCPU-minutes."]}}